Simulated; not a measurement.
{"formula": "Y2CoZnC", "space_group": "P4/mmm", "property": "relaxed structure and formation energy", "method": {"name": "r²SCAN", "program": "dft", "known_error": "On magnetic metals in our tests, it missed measured formation enthalpies by 0.08 eV per atom and volumes by 2% on average. Its competing phases and elements may have used any of our builds. Put on one zero, their energies agreed within 0.13 meV per atom in nine of ten, but about one magnetic run in fifty ended in another state."}, "notes": ["A learned potential took the relaxation's first steps, and DFT finished it. No distortion of lower symmetry was looked for, except any that an order of spins or orbitals brings, so the crystal may be unstable against one.", "The hull is built from a list of measured and predicted phases of these elements, in the same method. Most of those were relaxed by a learned potential and then loosely by DFT, which in a few left the potential's cell as it was.", "In our tests the cohesive energies of 22 transition metals missed by 0.4 eV per atom on average, and a compound carries its elements' errors in proportion.", "The states at the Fermi level are averaged over about 0.1 eV.", "Our list of phases has no other structure of this formula, so none was compared.", "r²SCAN puts the magnetic metals Cr, Fe and Co too low in energy beside many of their compounds, so one that has been made can seem unstable, most of all where that element is among its competing phases. In our tests, the formation energies of CoSb, Co₂P, Zr₂Co, HfCo₂, FeGe, FeSi and Cr₃Si lay about 0.1 to 0.2 eV per atom above measured ones, but those of Pt's alloys with Cr or Fe (CrPt₃, FePt, FePt₃ and Fe₃Pt) lay about as far below.", "r²SCAN can give a metal moments that are too large, or that the real one lacks, and can choose the wrong order."], "values": {"formation_energy_eV_per_atom": -0.379, "energy_above_hull_meV_per_atom": 3, "cohesive_energy_eV_per_atom": 4.79, "band_gap_eV": 0.0, "states_at_fermi_level_per_eV_per_atom": 0.51, "unenhanced_sommerfeld_coefficient_mJ_per_K2_per_mol_of_atoms": 1.19, "density_g_per_cm3": 5.78, "volume_Å3_per_atom": 18.05, "magnetic_order": "antiferromagnetic", "kind_of_order_is_decided_in_this_method": true, "net_moment_μB_per_formula_unit": 0.0, "dimensions_of_bonding": 3, "is_polar": false, "nearest_neighbours_Å": {"Co–C": 1.82, "Y–C": 2.49, "Y–Zn": 3.08}, "neighbours": {"Y": "2 C at 2.49 Å (180° apart), 4 Co at 3.08 Å, 4 Zn at 3.08 Å and 6 Y (4 at 3.53 and 2 at 3.63 Å)", "Co": "2 C at 1.82 Å (180° apart) and 8 Y at 3.08 Å", "Zn": "8 Y at 3.08 Å", "C": "2 Co at 1.82 Å (180° apart) and 4 Y at 2.49 Å [CCo₂Y₄ octahedron]"}, "shortest_distances_of_other_pairs_Å": {"Co–Zn": 3.53, "Co–Co": 3.63, "Zn–Zn": 3.63}, "lowest_mixture_of_other_formulas": [{"formula": "YCoC", "space_group": "P4_2/mmc", "share_of_atoms": 0.382, "formation_energy_eV_per_atom": -0.37, "structure_is_from": "the Materials Project"}, {"formula": "YZn2", "space_group": "Imma", "share_of_atoms": 0.3, "formation_energy_eV_per_atom": -0.453, "structure_is_by_analogy": true}, {"formula": "Y2C", "space_group": "R-3m", "share_of_atoms": 0.218, "formation_energy_eV_per_atom": -0.418, "structure_is_from": "the Materials Project"}, {"formula": "Y3Co8", "space_group": "Im-3m", "share_of_atoms": 0.1, "formation_energy_eV_per_atom": -0.14, "structure_is_by_analogy": true}], "energy_above_that_mixture_meV_per_atom": 3}, "structure": {"cell": {"a": 4.986, "c": 3.63}, "sites": [["Y", "2e", 0, 0.5, 0.5], ["Co", "1a", 0, 0, 0], ["Zn", "1c", 0.5, 0.5, 0], ["C", "1b", 0, 0, 0.5]], "relaxed_in": "r²SCAN", "before_relaxation": {"source": "a calculated one from the Open Quantum Materials Database", "space_group": "P4/mmm", "cell": {"a": 4.991, "c": 3.632}, "sites": [["Y", "2e", 0, 0.5, 0.5], ["Co", "1a", 0, 0, 0], ["Zn", "1c", 0.5, 0.5, 0], ["C", "1b", 0, 0, 0.5]]}}, "notes_on_the_results": {"notes": ["The formation energy is relative to hcp Y (ferromagnetic in r²SCAN, unlike the real metal; the moments lower that metal by about 40 meV per Y atom), ferromagnetic fcc Co (lower in r²SCAN than its usual form), hcp Zn and graphite.", "The relaxed crystal is itself among the listed phases, one from Alexandria."]}, "run_times": {"relaxation_and_ground_state": ["The learned potential PET-OMat, first guess at the structure, which DFT may not use (5 atoms): 11 s on 4 vCPUs (AMD EPYC).", "r²SCAN single point, 11 runs: from 9 s (5 atoms, 504 k-points, light settings) to 25 s (10 atoms, 252 k-points, spin-polarised, light settings) on 4 vCPUs (AMD EPYC), summing to 2.9 min.", "r²SCAN single point, 2 runs (spin-polarised): 14 s (10 atoms, 490 k-points) and 17 s (20 atoms, 128 k-points, light settings) on 16 vCPUs (AMD EPYC).", "r²SCAN relaxation, 4 runs (5 atoms): from 17 s (432 k-points, 5 steps) to 31 s (432 k-points, spin-polarised, 6 steps) on 4 vCPUs (AMD EPYC), summing to 94 s.", "r²SCAN relaxation (10 atoms, 216 k-points, spin-polarised, 5 steps): 12 s on 16 vCPUs (AMD EPYC).", "r²SCAN single point with band energies (10 atoms, 490 k-points, bands at 144 k-points, spin-polarised): 11 s on 16 vCPUs (AMD EPYC).", "Together these used 33 vCPU-minutes."]}}